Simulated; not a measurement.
{"formula": "MnSn2", "space_group": "I4/mcm", "property": "surface energy and work function", "of": {"face": "(1 0 1)", "termination": "Sn, with Mn at 0.36 Å beneath it as cut"}, "method": {"name": "r²SCAN on a slab", "program": "dft", "known_error": "In our r²SCAN tests on four faces of Fe and Ni, work functions were 0.25 to 1.0 eV too low, and Fe's mean surface energy matched measurement; other magnets' are untested."}, "notes": ["The slab was started in the crystal's magnetic order, and no other was tried at the face.", "The surface stress is rough: in our test on one face of a metal, it went from 0.8 to 1.9 N/m with the mesh and the thickness.", "The moments are sizes, for each element's outermost atoms, however deep those lie. Each is within a sphere whose radius is about 0.4 of its atom's shortest bond, so a change in that bond at the face changes the value by that alone.", "The slab is bare and stoichiometric. A learned potential (PET-OMat) chose its cut and starting positions, from which r²SCAN relaxed it. A reconstruction may have been missed, and no other thickness was tried.", "The values leave out spin–orbit coupling.", "The remaining notes are on the crystal's structure and ground state.", "r²SCAN puts grey tin, the reference for Sn, about 0.1 eV per atom too far below white tin, the metal (against the real difference in Mehl et al., arXiv:2010.07168). So a metal's formation energy can be about 0.1 eV too high for each Sn atom, as our fit to measured intermetallics also finds, with a wide scatter. That changes its energy above the hull only where elemental Sn is a competing phase.", "r²SCAN can give a metal moments that are too large, or that the real one lacks, and can choose the wrong order.", "r²SCAN's large moments on Mn made several metals' volumes over 5% too large in our tests."], "caution": "The crystal's structure or ground state is in some doubt; see the notes after the results.", "structure": {"cell": {"a": 6.734, "c": 5.577}, "sites": [["Mn", "4a", 0, 0, 0.25], ["Sn", "8h", 0.1656, 0.6656, 0]], "relaxed_in": "r²SCAN", "starting_structure": "a measured one from the Crystallography Open Database", "slab": {"atoms": 72, "thickness_A": 12.9, "surface_cell": {"a": 6.73, "b": 17.49, "gamma": 90.0}}}, "values": {"surface_energy_J_per_m2": 0.71, "work_function_eV": 4.16, "tensile_surface_stress_averaged_over_directions_N_per_m": 0.8, "outer_atoms_move_out_from_slab_middle_A": {"Sn": -0.1}, "moment_within_spheres_of_topmost_atoms_μB": {"Mn": 3.91}, "their_moment_within_spheres_in_the_crystal_μB": {"Mn": 3.58}}, "ground_state": {"method": "r²SCAN", "program": "dft", "energy_above_hull_meV_per_atom": 49, "magnetic_order": "antiferromagnetic"}, "notes_on_the_results": {"notes": ["The cut breaks 30.6 Sn–Sn (3.09 to 3.57 Å), 13.6 Mn–Sn (2.87 to 2.88 Å) and 3.4 Mn–Mn (2.75 to 2.83 Å) bonds per nm², for the two new faces together.", "The remaining notes are on the crystal's structure and ground state.", "Its volume ends 6% larger than in the measured structure from which it began, which is beyond the usual error.", "In its magnetic order, a distortion shifts atoms by up to 0.03 Å, which is averaged out in the structure that is given."]}, "run_times": {"this_property": ["The learned potential PET-OMat, first guess at the structure, which DFT may not use (24 atoms): 9 s on 4 vCPUs (Intel Xeon).", "The learned potential PET-OMat, screening and relaxations of candidate slabs, 3 runs (at most 96 atoms): from 40 s (1 face) to 93 s (6 faces) on 16 vCPUs (Intel Xeon), summing to 2.9 min.", "r²SCAN relaxation in a fixed cell, 4 runs (spin-polarised, cell with vacuum): from 22 min (48 atoms, 24 k-points, 6 steps) to 4.2 h (72 atoms, 16 k-points, 5 steps) on 16 vCPUs (AMD EPYC), summing to 6.5 h.", "r²SCAN relaxation in a fixed cell (72 atoms, 18 k-points, spin-polarised, cell with vacuum, 6 steps): 23 min on 32 vCPUs (AMD EPYC).", "r²SCAN single point, 2 runs (72 atoms, spin-polarised, cell with vacuum): 19 min (30 k-points) and 47 min (36 k-points) on 32 vCPUs.", "r²SCAN single point, 6 runs (spin-polarised): from 1.7 min (24 atoms, 450 k-points) to 19 min (48 atoms, 45 k-points, cell with vacuum) on 16 vCPUs (AMD EPYC), summing to 56 min.", "Together these used 166 vCPU-hours.", "These runs were for 5 cuts of its faces together."]}}